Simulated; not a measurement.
{"formula": "Ag4Au3In", "space_group": "C2/m", "property": "Mössbauer parameters", "of": {"nucleus": "197Au"}, "method": {"name": "r²SCAN", "program": "dft", "known_error": "Those of linear gold(I) were 11 to 38% too small, and those of square-planar gold(III) up to 1.9 mm/s off, most of all where the measured one is near zero."}, "notes": ["Spin–orbit coupling is left out, which can move the gradients at and beside Au and In. In our tests it moved some heavy elements' by next to nothing, and Bi's in Bi₂Se₃ by over half."], "caution": "Some of these results are doubtful; see the notes after them.", "structure": {"cell": {"a": 19.161, "b": 3.024, "c": 4.957, "beta": 92.89}, "sites": [["Ag", "4i", 0.1273, 0, 0.3768], ["Ag", "4i", 0.3733, 0, 0.1221], ["Au", "2a", 0, 0, 0], ["Au", "4i", 0.2498, 0, 0.7503], ["In", "2d", 0, 0.5, 0.5]], "relaxed_in": "r²SCAN", "starting_structure": "a calculated one from the Alexandria database"}, "values": {"sites": {"Au1": {"isomer_shift_mm_per_s": null, "quadrupole_splitting_mm_per_s": 0.46, "Vzz_1e21_V_per_m2": 4.3, "asymmetry": 0.14, "Vzz_axis": "at 33° to its shortest bond (to In)"}, "Au2": {"isomer_shift_mm_per_s": null, "quadrupole_splitting_mm_per_s": 0.62, "Vzz_1e21_V_per_m2": 5.56, "asymmetry": 0.54, "Vzz_axis": "along a"}}}, "ground_state": {"method": "r²SCAN", "program": "dft", "energy_above_hull_meV_per_atom": 54, "magnetic_order": "none"}, "notes_on_the_results": {"notes": ["The parameters are for atoms at rest. Velocities are for the γ ray of 77.3 keV. The splitting has the sign of eQVzz, for the ground level's tabulated quadrupole moment Q of +547 mb (Stone, IAEA, INDC(NDS)-0833, 2021). A site's number counts its element's sites in the structure's order.", "At Au1 the isomer shift comes out as +1.30 mm/s.", "At Au1, a coarser mesh of k-points changes the quadrupole splitting by 0.03 mm/s.", "At Au2 the isomer shift comes out as +0.09 mm/s.", "By Löwdin's projections in the DFT code, Au1's d orbitals hold 9.73 electrons, and dxy + dx²−y² − (dxz + dyz)/2 − dz² is +0.05, with z along the axis of Vzz; Au2's d orbitals hold 9.79 electrons, and dxy + dx²−y² − (dxz + dyz)/2 − dz² is −0.01, with z along the axis of Vzz. These counts move charge from anions to cations, so they compare only between sites with like neighbours, and to about 0.03 electron. A positive imbalance makes Vzz more positive, but uneven p orbitals, which aren't counted, often outweigh it.", "The isomer shift is against a source in Pt, from the density at the nucleus by a straight line that is fitted to the measured shifts of 12 sites. It misses those by nearly a fifth of their range, so the shift isn't given as a value."]}, "run_times": {"this_property": ["r²SCAN single point with electric field gradients (8 atoms, 3,136 k-points): 85 s on 16 vCPUs (Intel Xeon).", "r²SCAN single point with electric field gradients on a coarser k-mesh as a check (8 atoms, 1,620 k-points): 52 s on 16 vCPUs (Intel Xeon).", "r²SCAN single point (8 atoms, 640 k-points): 19 s on 16 vCPUs (Intel Xeon).", "Together these used 42 vCPU-minutes."]}}